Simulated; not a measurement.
{"property": "XPS core-level shifts at a defect", "host": "diamond", "formula": "C", "space_group": "Fd-3m", "defect": "N on a site of C next to O on a site of C", "symbol": "N_C–O_C(+1)", "charge": 1, "series": ["Core-level shifts of N in diamond", "Core-level shifts of O in diamond", "Core-level shifts of the host's atoms around a guest on a site of C next to O on a site of C in diamond"], "method": "Every value is calculated by DFT, and not measured, in the plane-wave PAW program VASP 6.6.1. The cell has 216 sites, on a lattice from r²SCAN in our DFT code, with one mean-value k-point, a cutoff of 410 eV and the PAW files C, N and O. The start is the lowest state of this charge in an earlier search of many sites, shapes and spins, in r²SCAN and HSE06. Its relaxation is in the meta-GGA r²SCAN, as a closed shell. That state's bonds, charges and core levels are used to choose at most three atoms, within 5.5 Å of the defect. On that structure, r²SCAN, the screened hybrid HSE06 and the GGA PBEsol give each one's binding energy as the difference of two total energies (ΔSCF), without and with a whole core hole. Its electron leaves the cell, the valence electrons relax, and the atoms and the other core electrons are held. The hole has no spin, and there is no spin–orbit coupling. Such an energy holds a constant of the PAW file, so only its shift is given, from a reference in the same supercell. Our own code aligns each cell with the perfect one by its far atoms' core levels, and takes out the potential of a charged defect's images, as Kumagai and Oba's point charges (Phys. Rev. B 89, 195205) in the crystal's calculated static permittivity. The warm-ups start from neutral atoms' density, which in a charged cell draws a harmless warning from VASP's mixer (BRMIX).", "definitions": "A positive shift is to a higher binding energy. It's that between two peaks of one sample, with one Fermi level, in the limit of few defects. A defect that moves the Fermi level also moves all the peaks together, which isn't counted. A charged defect's own potential is counted, with no screening by free carriers or by a nearby defect of the other sign. The initial-state part is from the Kohn–Sham core level in the ground state, and the screening part is the rest, which is negative where the electrons screen the hole better than at the reference. The final state is the one that an SCF with a closed shell reached, and there are no satellites, widths or intensities. Few atoms lie beside a dilute defect, so a shift doesn't show that its peak could be seen. A small v is a vacancy.", "lab_check": "This method missed its lab check, whose mark was a mean miss of 25%. On 36 shifts of a host's atom with one or two known bonds changed, r²SCAN's mean miss was 0.63 eV, or 56% of the measured shifts' mean size (59% in HSE06 and 52% in PBEsol). Of the 34 that were measured at 0.3 eV or more, it gave 33 the right sign and 1 almost no shift, but it gave the smaller shift of Si–H in silicon the wrong sign. All are lines of O, C, Si, Ge or As, so no metal's line was checked, and none was measured at a lone defect in a bulk crystal. They are of the same bond at a surface, at an interface or in a film, where its strain, screening and charge differ. Our shift was too large in 13 of the 14 where our defect was charged (mostly O–H), and too small in 15 of the 22 where it was neutral. On 6 shifts between two forms of a guest, mostly in heavily doped or implanted samples, r²SCAN's mean miss was 2.55 eV (89%), with every sign right. Most of that miss is from two shifts in SiO₂ between forms of opposite charge, which it made about 2.5 times too large.", "known_error": "In our tests in r²SCAN, a cell about twice as large moved 35 shifts at 16 charged defects by a mean 0.02 eV (1.5% of their mean size) and at most 0.08, and 12 shifts at 6 neutral ones by a mean 0.04 eV (6%) and at most 0.15, at a deep defect in silicon. A cutoff of 600 eV with harder PAW files for the light elements moved 20 shifts by a mean 0.01 eV (0.7%). Like atoms' core levels in the perfect cells differ by up to 0.04 eV, and mostly by under 0.01, so a shift of under 0.1 eV means little. Searching 61 defects again, with three times the random moves, found a lower state at 7 of their 183 stable charges (4%).", "notes": ["With one k-point, atoms that should be alike beside a deep defect in silicon can differ in their places and shifts, and the most shifted of them is the one given. This host has shown the same error."], "lines": [{"line": "N 1s", "atom": "N1", "which": "the defect's own N", "neighbours_in_r²SCAN": "3 C at 1.46 Å", "against": "the line of N_C(+1) in the same crystal", "shift_eV": {"r²SCAN": -3.31, "HSE06": -3.48, "PBEsol": -3.28}, "agreement_between_methods": "The three methods agree on the sign. They span 0.20 eV, or 6% of their mean size.", "parts_in_r²SCAN_eV": {"initial_state": -4.01, "screening": 0.7}, "alignment_and_images_included_in_r²SCAN_eV": -0.03, "reference_sites_in_r²SCAN": [{"neighbours": "4 C at 1.56 Å"}]}, {"line": "O 1s", "atom": "O2", "which": "the defect's own O", "neighbours_in_r²SCAN": "3 C at 1.51 to 1.52 Å", "against": "the line of O_i(0) in the same crystal", "shift_eV": {"r²SCAN": 3.16, "HSE06": 3.33, "PBEsol": 3.08}, "agreement_between_methods": "The three methods agree on the sign. They span 0.25 eV, or 8% of their mean size.", "parts_in_r²SCAN_eV": {"initial_state": 4.34, "screening": -1.18}, "alignment_and_images_included_in_r²SCAN_eV": 0.55, "reference_sites_in_r²SCAN": [{"neighbours": "2 C at 1.27 Å"}]}, {"line": "C 1s", "atom": "C7", "which": "the C whose bonds the defect changes most, or one of several such, which is on or near a site of its own, 1.5 Å from the nearest part of the defect", "neighbours_in_r²SCAN": "1 O at 1.51 Å and 3 C at 1.51 to 1.54 Å", "against": "the line of C in the perfect crystal", "shift_eV": {"r²SCAN": 2.74, "HSE06": 2.9, "PBEsol": 2.63}, "agreement_between_methods": "The three methods agree on the sign. They span 0.27 eV, or 10% of their mean size.", "parts_in_r²SCAN_eV": {"initial_state": 2.75, "screening": -0.01}, "alignment_and_images_included_in_r²SCAN_eV": 0.6, "reference_sites_in_r²SCAN": [{"neighbours": "4 C at 1.54 Å"}]}], "structure_in_r²SCAN": {"shape": "One N lies on a 4-fold site of C, with 3 C at 1.46 Å. One O lies 0.35 Å from a 4-fold site of C, with 3 C at 1.51 to 1.52 Å. Those two atoms are 2.17 Å apart.", "largest_force_eV_per_Å": 0.01, "triplet_above_the_closed_shell_at_this_structure_and_k_point_eV": 3.26, "nearest_and_most_shifted_atoms": {"columns": "atom, x, y and z (Å from the defect's middle), and initial-state shift (eV; C 1s, N 1s and O 1s) from its own site in the perfect crystal, or for one of the defect's own atoms from its reference", "rows": ["N1 -0.626 -0.625 -0.625 -4.01", "O2 0.626 0.625 0.625 +4.34", "C3 -1.381 -1.381 0.363 +1.37", "C4 -1.381 0.363 -1.381 +1.37", "C5 0.364 -1.381 -1.381 +1.37", "C6 1.381 -0.449 1.380 +2.74", "C7 1.381 1.380 -0.449 +2.75", "C8 -0.450 1.380 1.380 +2.74", "C9 2.243 2.242 0.438 +0.85", "C10 2.243 0.438 2.242 +0.85", "C11 0.438 2.243 2.243 +0.86", "C12 -2.279 -2.279 -0.478 +0.35", "C13 -2.279 -0.478 -2.279 +0.35", "C14 -0.477 -2.278 -2.278 +0.36", "C15 -2.231 -0.466 1.285 +0.82", "C16 -2.231 1.285 -0.466 +0.82", "C17 -1.331 0.418 2.189 +1.10", "C18 -1.331 2.189 0.418 +1.10"]}, "references": {"N_C(+1)": "One N lies on a 4-fold site of C, with 4 C at 1.56 Å.", "O_i(0)": "One O lies 0.88 Å from a 4-fold site of C, with 2 C at 1.27 Å. Of the host's other atoms, these have drawn apart: C–C from 1.54 to 2.38 Å."}, "primitive_cell_Å": ["0.0000 1.7799 -1.7799", "-1.7799 -1.7799 0.0000", "0.0000 1.7799 1.7799"], "supercell_matrix": [[-3, 0, 3], [-3, 0, -3], [-3, -6, -3]], "nearest_image_Å": 10.7}, "run_times": ["r²SCAN relaxation in VASP, with core levels and a triplet's single point, 3 runs (216 to 217 atoms): 276 to 431 s each on 16 vCPUs (AMD EPYC, Intel Xeon).", "r²SCAN relaxation of the perfect cell in VASP, with core levels and Bader charges (216 atoms): 156 s on 16 vCPUs (AMD EPYC).", "r²SCAN single point in VASP, and its Bader charges in critic2 (216 atoms): 141 s on 16 vCPUs (AMD EPYC).", "r²SCAN single points without a core hole and with each, in VASP, from a semilocal warm-up, 4 runs (216 to 217 atoms): 153 to 410 s each on 16 vCPUs (AMD EPYC).", "HSE06 single point without a core hole, in VASP, from a semilocal warm-up, 4 runs (216 to 217 atoms): 314 to 435 s each on 16 vCPUs (AMD EPYC).", "HSE06 single point with a core hole, in VASP, from a semilocal warm-up, 6 runs (216 to 217 atoms): 308 to 386 s each on 16 vCPUs (AMD EPYC, Intel Xeon).", "PBEsol single points without a core hole and with each, in VASP, from a semilocal warm-up, 4 runs (216 to 217 atoms): 142 to 228 s each on 16 vCPUs (AMD EPYC, Intel Xeon).", "PBEsol single point without a core hole, in VASP, from a semilocal warm-up (216 atoms): 80 s on 16 vCPUs (AMD EPYC)."]}